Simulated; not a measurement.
{"formula": "Cu2Ga2Te3Se", "space_group": "C2", "property": "band gap under pressure", "method": {"name": "r²SCAN+rVV10, from cells of slightly less and more volume with the shape and atoms relaxed, at 0 K", "program": "dft", "known_error": "In our tests of r²SCAN on nine mostly stiff crystals without moments, the gap's dE/d ln V was on average 1.0 eV from the measured one and its dE/dP 7 meV per GPa, though a soft crystal's error per GPa can be many times that."}, "notes": ["The slopes leave out spin–orbit coupling, which can change them.", "The remaining notes are on the crystal's structure and ground state.", "r²SCAN+rVV10 puts Cu's and Ag's filled d levels too high, so such a compound's gap is typically 0.6 to 1.1 eV too narrow, and can close.", "With spin–orbit coupling a gap in r²SCAN+rVV10 is usually too narrow, so it needn't be nearer the real one than the gap without."], "structure": {"cell": {"a": 13.084, "b": 5.904, "c": 5.892, "beta": 116.37}, "sites": [["Cu", "4c", 0.1186, 0, 0.855], ["Ga", "4c", 0.1218, 0.4757, 0.3821], ["Te", "2a", 0, 0.7454, 0], ["Te", "4c", 0.2498, 0.736, 0.7638], ["Se", "2b", 0, 0.2333, 0.5]], "relaxed_in": "r²SCAN+rVV10", "starting_structure": "a calculated one from the Open Quantum Materials Database"}, "values": {"gap_slope_with_pressure_meV_per_GPa": 72.1, "gap_slope_with_log_volume_eV": -4.4, "least_direct_gap_slope_with_log_volume_eV": -4.4, "hydrostatic_bulk_modulus_GPa": 61.0}, "ground_state": {"method": "r²SCAN+rVV10", "program": "dft", "energy_above_hull_meV_per_atom": 12, "band_gap_eV": 0.69, "band_gap_with_spin_orbit_eV": 0.56, "magnetic_order": "none"}, "notes_on_the_results": {"notes": ["With 2% less and more volume (steps of 0.02 in ln V), and the shape and atoms relaxed, the pressure changes by +1.28 and −1.16 GPa, which is a bulk modulus of 61.0 GPa. Each 1% of volume changes a by 0.34%, b by 0.33% and c by 0.33%, and the angles too.", "The r²SCAN+rVV10 gap changes by +89 meV when squeezed and by −87 meV when stretched, so dE/d ln V is −4.40 eV and dE/dP is 72.1 meV per GPa.", "The gap stays direct, so the least direct gap has nearly the same slope."]}, "run_times": {"this_property": ["r²SCAN+rVV10 relaxation in a fixed cell, 7 runs (8 atoms, 200 k-points): from 28 s (1 step) to 1.7 min (6 steps) on 16 vCPUs (AMD EPYC), summing to 7.6 min.", "r²SCAN+rVV10 single point with band energies, 3 runs (8 atoms, 135 k-points, bands at 49 k-points): 14 to 16 s each on 16 vCPUs (AMD EPYC), summing to 45 s.", "Together these used 2.2 vCPU-hours."]}}